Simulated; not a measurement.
{"formula": "Dy2HfS5", "space_group": "Pnma", "property": "refractive index and optical absorption", "method": {"name": "r²SCAN by independent particles, moved to HSE06's gap, without excitons, local fields, phonons or spin–orbit coupling", "program": "our DFT code", "known_error": "We have no test with 4f electrons held in the core, and in our tests on 54 other crystals with direct gaps over 1.2 eV, it missed the refractive index measured below the gap by 3% on average."}, "notes": ["The 4f electrons of Dy are held in the core, so every transition from or to them is missing, and the real crystal can absorb light below these onsets.", "The onsets share the error of HSE06's gap. In our tests on six semiconductors with 4f electrons in the core, HSE06's gap was narrower than the measured one, mostly an edge of absorption, by 0.35 eV on average and by up to 0.6.", "The remaining notes are on the crystal's structure and ground state.", "Dy is calculated as trivalent, with its 4f electrons held in the core, so their moment and levels are left out. Its PAW file is pslibrary's, regenerated with an added f projector that was set by agreement with VASP.", "The gap in r²SCAN is typically 20 to 30% too narrow, by our tests.", "The ground state's values with spin–orbit coupling are our DFT code's without it, plus the changes that VASP finds in r²SCAN, since our DFT code can't add it with our PAW files that hold 4f electrons in the core."], "caution": "Some of these results are doubtful; see the notes after them.", "structure": {"cell": {"a": 11.524, "b": 7.719, "c": 7.243}, "sites": [["Dy", "8d", 0.1787, 0.0026, 0.0218], ["Hf", "4c", 0.4946, 0.25, 0.0751], ["S", "4c", 0.2073, 0.25, 0.3105], ["S", "4c", 0.3188, 0.25, 0.8324], ["S", "4c", 0.4966, 0.25, 0.4473], ["S", "8d", 0.0936, 0.0358, 0.6605]], "relaxed_in": "r²SCAN", "starting_structure": "a calculated one from the Materials Project"}, "values": {"refractive_index_at_long_wavelengths": 2.77, "electronic_permittivity": 7.68, "refractive_index_at_589_nm": 2.99, "refractive_index_at_589_nm_by_polarisation": {"along a": 2.97, "along b": 3.03, "along c": 2.97}, "birefringence_at_long_wavelengths": 0.052, "birefringence_at_589_nm": 0.068, "abbe_number": null, "onset_of_direct_absorption_at_1_per_μm_eV": 2.52, "onset_above_band_gap_eV": 0.53, "onset_of_direct_absorption_at_10_per_μm_eV": 3.26, "direct_absorption_at_589_nm_per_μm": 0.15, "efficiency_of_an_ideal_solar_cell_0.5_μm_thick_by_direct_absorption_percent": 11.2}, "ground_state": {"method": "r²SCAN", "program": "our DFT code", "energy_above_hull_meV_per_atom": 5, "magnetic_order_without_4f_moments": "none"}, "notes_on_the_results": {"notes": ["Every transition is moved up by 0.48 eV, which makes the least direct gap 2.00 eV, as in HSE06. That is also its band gap.", "The transition across r²SCAN's least direct gap, at Γ, is weak: its Kane energy 2|p|²/m is 0.12 eV, as a mean over polarisations (0.00 along a, 0.00 along b and 0.37 along c). The first transition at that point whose mean Kane energy is 1 eV or more lies 1.42 eV higher.", "Direct absorption that is under 1 per μm, but can still matter in a thick piece, begins at the least direct gap of 2.00 eV.", "Some polarisation reaches 1 per μm at 2.39 eV, and at 2.61 eV all of them do, a spread of 0.22 eV. By axis, it is first reached at 2.61 eV along a, 2.39 eV along b and 2.53 eV along c. In between, the strongest absorption falls back to 1.4 per μm, at 2.61 eV.", "Up to 9 eV, the mean ε₂, smoothed by 0.1 eV, has a peak of 13 at 5.7 eV.", "Light of 589 nm lies above the direct gap, so the index there is the real part of a complex one, which we haven't tested and which can change fast with the wavelength. The mean index rises by 0.1968 from 656 to 486 nm, for an Abbe number of 10.1, which doesn't count, since the crystal absorbs at or near those wavelengths.", "Sunlight (AM1.5G) offers 14.6 mA/cm² above the band gap of 2.00 eV, of which a film 500 nm thick on a mirror, with no reflection at its front, absorbs 7.3. With only the radiative loss of a perfect absorber with that gap, a film's efficiency would be 11.2%."]}, "run_times": {"this_property": ["Our DFT code, HSE06 single point with band energies (32 atoms, 18 k-points, bands at 3 k-points): 5.7 min on 32 vCPUs (AMD EPYC).", "Our DFT code, r²SCAN single point with independent-particle optics (32 atoms, 24 k-points, 339 bands, k·p interpolation between the k-points): 3.4 min on 4 vCPUs (AMD EPYC).", "Our DFT code, r²SCAN single point with independent-particle optics (32 atoms, 24 k-points, 1 k-point for the optics, 111 empty bands): 65 s on 4 vCPUs (AMD EPYC).", "Together these used 3.4 vCPU-hours."]}}